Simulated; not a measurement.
{"formula": "SrCuF6", "space_group": "R-3m", "property": "plasma frequency and Fermi velocity", "method": {"name": "r²SCAN", "program": "The DFT code and BoltzTraP2 26.3.1", "known_error": "In our tests on 28 metals, its plasma frequencies missed the measured ones by 13% in the median and were mostly too high, most of all in the magnets Fe and FeSn, at 1.7 and 2.6 times the measured."}, "notes": ["BoltzTraP2 interpolated the bands from 1192 irreducible k-points. The sums over the Fermi surface are at 300 K, without spin–orbit coupling. The plasma frequency is Drude's, unscreened. All electrons are taken to have one mean free path λ, which isn't calculated. Correlations that make electrons heavier are left out.", "These are the figures of the magnetic order that is given, and can change much with that order.", "The remaining notes are on the crystal's structure and ground state.", "Without a U, r²SCAN can turn an insulating oxide or halide with moments into a metal.", "r²SCAN can give a metal moments that are too large, or that the real one lacks, and can choose the wrong order."], "caution": "The crystal's structure or ground state is in some doubt; see the notes after the results.", "structure": {"cell": {"a": 7.162, "c": 6.618}, "sites": [["Sr", "3a", 0, 0, 0], ["Cu", "3b", 0, 0, 0.5], ["F", "18h", 0.1162, 0.8838, 0.6682]], "relaxed_in": "r²SCAN", "starting_structure": "a calculated one from the Alexandria database"}, "values": {"plasma_frequency_eV": 1.69, "rms_fermi_velocity_1e5_m_per_s": 2.1, "resistivity_times_mean_free_path_1e-16_ohm_m2": 37.0, "lowest_plasma_frequency_eV": 1.42, "highest_plasma_frequency_eV": 2.13, "resistivity_times_mean_free_path_along_best_axis_1e-16_ohm_m2": 24.6, "resistivity_times_mean_free_path_along_worst_axis_1e-16_ohm_m2": 49.5, "spin_polarisation_of_current_percent": 100}, "ground_state": {"method": "r²SCAN", "program": "dft", "energy_above_hull_meV_per_atom": 0, "magnetic_order": "ferromagnetic", "kind_of_order_is_decided_in_this_method": false}, "notes_on_the_results": {"notes": ["The plasma frequency is 1.42 eV in the ab plane and 2.13 along c, with a root mean square of 1.69.", "The resistivity times λ is 49.5 × 10⁻¹⁶ Ω m² in the ab plane and 24.6 along c, with a harmonic mean of 37.0.", "The mean plasma frequency is 1.69 eV for the majority spin and 0.00 eV for the minority spin, which add in squares. In these sums the two spins have 0.30 and 0.00 states per eV and atom. With one relaxation time, the current's spin polarisation is 100%, in favour of the majority spin.", "The remaining notes are on the crystal's structure and ground state.", "The crystal's relaxation moved far from the starting structure.", "The crystal's relaxation began in space group R-3 with 8 atoms in the primitive cell, and ended within 0.03 Å of the higher symmetry of space group R-3m.", "The magnetic order is undecided, since the lowest states are too close to rank with confidence."]}, "run_times": {"this_property": ["r²SCAN single point with band energies, 4 runs (8 atoms, 1,008 k-points, spin-polarised): from 27 s to 34 s (both of those: bands at 596 k-points) on 16 vCPUs (AMD EPYC), summing to 2.0 min.", "BoltzTraP2, band interpolation and Boltzmann transport, 2 runs (8 atoms, 3 bands): 4 s (422 irreducible k-points) and 7 s (1,192 irreducible k-points) on 4 vCPUs (AMD EPYC).", "Together these used 33 vCPU-minutes."]}}